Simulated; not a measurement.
{"formula": "TaCuSi", "space_group": "Imma", "property": "Bader charges", "method": {"name": "r²SCAN, with Bader's analysis of the density", "program": "our DFT code", "known_error": "In our tests on over 100 crystals, our DFT code's and VASP's mean charges of an element differed by 0.01 e in the median, and by about 0.3 e at most, in perchlorates, where our DFT code's match a calculation with all the electrons."}, "notes": ["A Bader charge is not an oxidation state: in a salt it's usually smaller, and in an alloy it also counts how the atoms share the space.", "Our own script averages the atoms' charges, and gives any maximum of the density on a bond between two like atoms of a non-metal or metalloid to those atoms.", "Electrons between the atoms, as in an electride, count as an atom's unless the density has a maximum there.", "The values leave out spin–orbit coupling."], "structure": {"cell": {"a": 4.787, "b": 4.947, "c": 6.764}, "sites": [["Ta", "4e", 0, 0.25, 0.6292], ["Cu", "4c", 0.25, 0.25, 0.25], ["Si", "4a", 0, 0, 0]], "relaxed_in": "r²SCAN", "starting_structure": "a calculated one from the Alexandria database"}, "values": {"mean_charges_e": {"Ta": 0.85, "Cu": -0.43, "Si": -0.42}, "mean_basin_volumes_Å3": {"Ta": 14.8, "Cu": 11.6, "Si": 13.6}}, "ground_state": {"method": "r²SCAN", "program": "our DFT code", "energy_above_hull_meV_per_atom": 33, "magnetic_order": "none"}, "notes_on_the_results": {"notes": ["The remaining notes are on the crystal's structure and ground state.", "Another structure of this formula, one from OQMD in space group Pnma, lies 18 meV per atom below the crystal."]}, "run_times": {"this_property": ["Our DFT code, r²SCAN single point with Bader charges (6 atoms, 1,152 k-points): 45 s on 4 vCPUs (Intel Xeon)."]}}